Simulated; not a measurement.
{"formula": "In4Br7", "space_group": "C2/c", "property": "Bader charges", "method": {"name": "r²SCAN+rVV10, with Bader's analysis of the density", "program": "our DFT code", "known_error": "In our tests on over 100 crystals, our DFT code's and VASP's mean charges of an element differed by 0.01 e in the median, and by about 0.3 e at most, in perchlorates, where our DFT code's match a calculation with all the electrons."}, "notes": ["Sites are numbered by element in the order of the structure's list, and are given only where an element's atoms differ by 0.05 e or more.", "A Bader charge is not an oxidation state: in a salt it's usually smaller, and in an alloy it also counts how the atoms share the space.", "Our own script averages the atoms' charges, and gives any maximum of the density on a bond between two like atoms of a non-metal or metalloid to those atoms.", "The remaining notes are on the crystal's structure and ground state.", "The gap of a halide in r²SCAN+rVV10 is typically 25 to 35% too narrow, by our tests."], "structure": {"cell": {"a": 13.104, "b": 7.484, "c": 30.871, "beta": 98.24}, "sites": [["In", "4c", 0.25, 0.25, 0], ["In", "4e", 0, 0.1934, 0.25], ["In", "8f", 0.0734, 0.2491, 0.4715], ["In", "8f", 0.1404, 0.2244, 0.6829], ["In", "8f", 0.2102, 0.2444, 0.8734], ["Br", "8f", 0.0156, 0.0109, 0.1492], ["Br", "8f", 0.0682, 0.3028, 0.9493], ["Br", "8f", 0.0738, 0.4696, 0.1626], ["Br", "8f", 0.1579, 0.1602, 0.7643], ["Br", "8f", 0.1589, 0.0257, 0.05], ["Br", "8f", 0.1851, 0.32, 0.34], ["Br", "8f", 0.2091, 0.4725, 0.5506]], "relaxed_in": "r²SCAN+rVV10", "starting_structure": "a calculated one from the Materials Project"}, "values": {"mean_charges_e": {"In": 1.03, "Br": -0.59}, "charges_of_unlike_sites_e": {"In1": 1.51, "In2": 0.77, "In3": 0.76, "In4": 1.44, "In5": 0.76, "Br1": -0.56, "Br2": -0.62, "Br3": -0.55, "Br4": -0.59, "Br5": -0.62, "Br6": -0.56, "Br7": -0.62}, "mean_basin_volumes_Å3": {"In": 26.9, "Br": 37.9}}, "ground_state": {"method": "r²SCAN+rVV10", "program": "our DFT code", "energy_above_hull_meV_per_atom": 28, "magnetic_order": "none"}, "run_times": {"this_property": ["Our DFT code, r²SCAN+rVV10 single point with Bader charges (44 atoms, 30 k-points): 63 s on 16 vCPUs (AMD EPYC)."]}}